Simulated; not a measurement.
{"formula": "C21H15NO3", "space_group": "P-1", "property": "refractive index and optical absorption", "method": {"name": "r²SCAN+rVV10 by independent particles, moved to HSE06's gap, without excitons, local fields, phonons or spin–orbit coupling", "program": "dft", "known_error": "In our tests on three crystals of molecules or rare-gas atoms the refractive index was 6 to 9% too high, partly because their relaxed cells are denser than the measured ones."}, "notes": ["Local fields, which are strong in a molecule or a molecular ion, would lower the index most along its bonds, and can halve the birefringence, though they hardly changed a carbonate's.", "The onsets rest on HSE06's gap, which is too narrow in such crystals, and leave out excitons, which lower a real edge and so take back much of that error, or reverse it. In our two tests, that gap lay 0.3 and 0.4 eV above the measured edge of absorption.", "Coordinates of k are in the reciprocal axes of the conventional cell.", "The remaining notes are on the crystal's structure and ground state.", "In a crystal of molecules, the gap in r²SCAN+rVV10 was typically 35 to 45% narrower than by G₀W₀ in our tests."], "caution": "Some of these results are doubtful; see the notes after them.", "structure": {"cell": {"a": 6.225, "b": 11.279, "c": 11.314, "alpha": 75.84, "beta": 90.33, "gamma": 74.28}, "sites": [["C", "2i", 0.0005, 0.2763, 0.4748], ["C", "2i", -0.0049, 0.9305, 0.1662], ["C", "2i", 0.0388, 0.0002, 0.2451], ["C", "2i", 0.0431, 0.2652, 0.0935], ["C", "2i", 0.0453, 0.4784, 0.677], ["C", "2i", 0.1314, 0.757, 0.8255], ["C", "2i", 0.1329, 0.8801, 0.75], ["C", "2i", 0.1495, 0.4218, 0.3208], ["C", "2i", 0.1512, 0.8185, 0.1591], ["C", "2i", 0.1743, 0.2964, 0.3989], ["C", "2i", 0.1853, 0.6251, 0.5265], ["C", "2i", 0.2081, 0.5016, 0.6017], ["C", "2i", 0.2396, 0.9551, 0.3186], ["C", "2i", 0.3019, 0.8914, 0.6751], ["C", "2i", 0.3104, 0.6499, 0.825], ["C", "2i", 0.3215, 0.4394, 0.2461], ["C", "2i", 0.3529, 0.7753, 0.2305], ["C", "2i", 0.3965, 0.8438, 0.3103], ["C", "2i", 0.3801, 0.1866, 0.0117], ["C", "2i", 0.4849, 0.7849, 0.6724], ["C", "2i", 0.4929, 0.6629, 0.7512], ["H", "2i", 0.0171, 0.1815, 0.5321], ["H", "2i", 0.0602, 0.3841, 0.7353], ["H", "2i", 0.1604, 0.0347, 0.8911], ["H", "2i", 0.1161, 0.7649, 0.0976], ["H", "2i", 0.1884, 0.5392, 0.9389], ["H", "2i", 0.2755, 0.0092, 0.3796], ["H", "2i", 0.3169, 0.6423, 0.4682], ["H", "2i", 0.3038, 0.9834, 0.6177], ["H", "2i", 0.3092, 0.5319, 0.1852], ["H", "2i", 0.3043, 0.2113, 0.9187], ["H", "2i", 0.3553, 0.4253, 0.5983], ["H", "2i", 0.4461, 0.2633, 0.024], ["H", "2i", 0.4746, 0.6884, 0.2237], ["H", "2i", 0.5114, 0.0971, 0.03], ["H", "2i", 0.5526, 0.811, 0.3672], ["O", "2i", 0.0321, 0.3697, 0.0229], ["O", "2i", 0.2175, 0.1649, 0.0978], ["O", "2i", 0.3233, 0.5333, 0.8907], ["N", "2i", 0.3534, 0.197, 0.4012]], "relaxed_in": "r²SCAN+rVV10", "starting_structure": "a measured one from the Crystallography Open Database"}, "values": {"refractive_index_at_long_wavelengths": 1.94, "electronic_permittivity": 3.77, "refractive_index_at_589_nm": 2.08, "refractive_index_at_589_nm_by_polarisation": {"at 34° from c": 1.67, "at 36° from b": 2.02, "at 36° from a": 2.46}, "birefringence_at_long_wavelengths": 0.607, "birefringence_at_589_nm": 0.793, "abbe_number": null, "onset_of_direct_absorption_at_1_per_μm_eV": 2.75, "onset_above_band_gap_eV": 0.0, "onset_of_direct_absorption_at_10_per_μm_eV": 2.81, "direct_absorption_at_589_nm_per_μm": 0, "efficiency_of_an_ideal_solar_cell_0.5_μm_thick_by_direct_absorption_percent": 6.5}, "ground_state": {"method": "r²SCAN+rVV10", "program": "dft", "energy_above_hull_meV_per_atom": 198, "magnetic_order": "none"}, "notes_on_the_results": {"notes": ["Every transition is moved up by 0.62 eV, which makes the least direct gap 2.75 eV, as in HSE06. That is also its band gap.", "The transition across r²SCAN+rVV10's least direct gap, at the zone-boundary point k = (0.5, 0.5, 0), is weak: its Kane energy 2|p|²/m is 0.39 eV, as a mean over polarisations. The first transition at that point whose mean Kane energy is 1 eV or more lies 0.96 eV higher. But absorption is strong just above that gap, so the transition across the least direct gap doesn't describe the edge.", "Some polarisation reaches 1 per μm at 2.75 eV, but from 3.20 to 3.47 eV none does, and only at 3.84 eV do they all. The first polarisation lies at 49° from a and the last at 37° from c, 64° apart. In between, the strongest absorption falls back to 0.00 per μm, at 3.32 eV.", "Up to 10 eV, the mean ε₂, smoothed by 0.1 eV, has peaks of 1.3 at 2.9 eV, 8.2 at 3.9 eV, 5.1 at 5.9 eV and 1.3 at 8.3 eV.", "The mean index rises by 0.1739 from 656 to 486 nm, for an Abbe number of 6.2, which doesn't count, since the crystal absorbs at or near those wavelengths.", "Sunlight (AM1.5G) offers 3.6 mA/cm² above the band gap of 2.75 eV, of which a film 500 nm thick on a mirror, with no reflection at its front, absorbs 2.9. With only the radiative loss of a perfect absorber with that gap, a film's efficiency would be 6.5%.", "A weaker band lies below the main absorption, and the onset at 1 per μm may be either's.", "The remaining notes are on the crystal's structure and ground state.", "Its volume ends 7% smaller than in the measured structure from which it began. The calculation leaves out thermal and zero-point expansion."]}, "run_times": {"this_property": ["HSE06 single point with band energies (80 atoms, 12 k-points, bands at 4 k-points): 50 s on 32 vCPUs (Intel Xeon).", "r²SCAN+rVV10 single point with independent-particle optics (80 atoms, 30 k-points, 307 bands, k·p interpolation between the k-points): 2.2 min on 16 vCPUs (Intel Xeon).", "r²SCAN+rVV10 single point with independent-particle optics (80 atoms, 30 k-points, 1 k-point for the optics, 102 empty bands): 26 s on 16 vCPUs (AMD EPYC).", "Together these used 68 vCPU-minutes."]}}